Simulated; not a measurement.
{"material": "amorphous Si₆₀La₂₄Al₁₆ oxide", "nominal_atomic_percent": {"Al": 5.71, "La": 8.57, "O": 64.29, "Si": 21.43}, "how_its_cells_were_made": "The learned potential PET-MAD-S 1.6 cooled 6 melts of about 98 atoms (starting temperature 3800 to 4400 K) at 84 to 96 K/ps, with its pressure corrected to DFT's, to 45% of their starting temperature, and then to 300 K in a few ps. VASP, in r²SCAN+rVV10 without spin, then relaxed each glass's atoms and volume at 0 K. Springs kept the hot anions from pairing. So fast a quench leaves more disorder than a real glass has, and the composition may really crystallise or unmix.", "cell": "Number 3 of 6. One cell's values scatter about the glass's.", "atoms_in_the_cell": {"Al": 6, "La": 8, "O": 63, "Si": 21}, "structure": {"method": "A learned potential's quench, last relaxed in r²SCAN+rVV10 by our DFT code.", "cubic_cell_side_angstrom": 10.96, "positions_angstrom": {"Al": [[6.47, 3.47, 9.55], [3.96, 9.94, 6.88], [2.06, 2.93, 1.87], [8.63, 1.95, 5.44], [7.36, 8.9, 1.85], [3.74, 5.22, 8.61]], "La": [[6.09, 3.85, 6.47], [0.79, 7.72, 3.1], [10.49, 8.85, 6.49], [3.42, 1.97, 9.71], [3.32, 10.91, 3.1], [6.79, 9.41, 4.9], [4.32, 7.2, 1.76], [8.73, 2.93, 1.14]], "O": [[9.01, 7.55, 5.08], [6.96, 2.25, 4.89], [0.01, 9.93, 9.12], [4.62, 8.48, 5.87], [0.72, 0.18, 7.07], [5.6, 0.26, 3.84], [6.56, 9.84, 0.61], [5.02, 0.07, 9.6], [0.57, 5.74, 7.37], [0.77, 3.89, 1.22], [3.52, 6.61, 9.64], [2.49, 2.97, 3.53], [1.13, 7.34, 5.44], [6.94, 5.06, 8.73], [5.11, 5.13, 1.88], [2.29, 4.16, 8.52], [1.31, 1.31, 9.47], [4.44, 5.96, 7.14], [8.23, 4.97, 5.24], [8.81, 6.29, 7.46], [2.8, 10.56, 5.54], [10.18, 1.36, 0.31], [7.85, 7.7, 9.38], [7.64, 1.48, 2.5], [8.46, 9.71, 2.99], [9.8, 2.9, 4.63], [1.64, 1.23, 1.59], [5.86, 8.14, 8.06], [6.21, 1.97, 8.39], [0.36, 9.97, 0.92], [10.4, 0.65, 2.79], [8.2, 8.99, 7.02], [1.85, 8.48, 10.35], [1.82, 2.19, 5.88], [3.54, 3.2, 0.92], [2.19, 4.82, 5.45], [0.77, 5.5, 10.08], [5.62, 10.68, 6.98], [10.22, 8.02, 10.5], [10.54, 3.64, 8.53], [8.23, 7.53, 1.25], [6.06, 8.37, 2.92], [2.76, 8.71, 2.8], [8.45, 2.75, 7.01], [4.78, 3.89, 9.02], [8.92, 0.23, 5.08], [10.75, 5.35, 4.66], [2.09, 6.2, 1.53], [10.79, 9.57, 4.28], [4.23, 3.2, 5.56], [3.29, 0.68, 7.65], [9.74, 1.14, 8.46], [6.58, 6.74, 5.97], [4.38, 8.75, 10.66], [5.29, 2.64, 2.78], [7.3, 10.36, 8.93], [10.55, 6.27, 1.32], [8.95, 5.71, 10.29], [6.16, 3.22, 0.33], [3.23, 8.92, 8.15], [8.24, 3.0, 9.66], [4.17, 0.14, 0.98], [8.99, 4.56, 2.73]], "Si": [[2.71, 3.32, 5.08], [0.93, 5.76, 5.77], [8.11, 6.14, 8.94], [5.25, 7.31, 6.8], [0.91, 5.43, 0.75], [5.05, 3.59, 1.48], [9.46, 4.41, 4.23], [3.25, 8.19, 9.58], [8.22, 6.46, 5.92], [6.11, 0.37, 8.39], [9.62, 10.57, 3.73], [2.16, 0.76, 6.5], [9.23, 2.67, 8.43], [0.15, 0.61, 1.32], [0.39, 9.12, 10.48], [9.38, 6.91, 0.37], [0.78, 4.72, 8.65], [5.12, 10.2, 0.07], [0.24, 0.52, 8.64], [6.38, 1.64, 3.46], [7.33, 8.85, 8.35]]}}, "density": {"method": "The volume that VASP's r²SCAN+rVV10 gave after the learned potential's quench.", "known_error": "It was 4% from the measured density (root mean square) in 45 oxide glasses and dense films.", "g_per_cm3": 3.62}, "thermal_conductivity": {"method": "Calculated by the harmonic theory of Allen and Feldman, in r²SCAN+rVV10 without spin, by our plane-wave PAW DFT code. That relaxed the cell's atoms again at its volume, to 0.003 eV/Å, and found its force constants by perturbation theory, at 500 eV and Γ. They were interpolated to 4×4×4 wavevectors, with the long-ranged forces of the Born charges. A mode's diffusivity sums its couplings to the others by the heat flux, and we gave that sum's delta function a Gaussian's standard deviation of 1.4 meV, which is four spacings of the lower half of the modes. The modes have Bose–Einstein statistics, and the structure is frozen at every temperature. Anharmonicity, the long free paths of sound waves, any electrons' heat and a film's interfaces are left out.", "known_error": "It usually reads low, and it failed its check on films. For about 55 bulk oxide glasses at room temperature, it gave a median 0.8 of the measured value, and 0.65 to 1.1 for eight in ten. About a quarter of those were measured as diffusivities, which we multiplied by our own heat capacities. For 19 oxide and nitride films the median was 0.8 too, but that range was 0.5 to 1.6, and it predicted the changes between one laboratory's films no better than assuming none. In–Zn and In–Ga–Zn oxides read 0.45 to 0.75, and no oxide of Hf or Zr could be checked. Other temperatures are nearly unchecked, and the cold values can be much lower still, as Si₃N₄'s was at 100 K.", "at_300_k_w_per_m_k": 0.808, "along_x_y_and_z_at_300_k_w_per_m_k": [0.826, 0.85, 0.747], "by_temperature_w_per_m_k": {"100 K": 0.397, "150 K": 0.552, "200 K": 0.664, "250 K": 0.746, "300 K": 0.808, "400 K": 0.892, "500 K": 0.944, "600 K": 0.978}}, "dielectric_response": {"method": "Perturbation theory in r²SCAN+rVV10 by our DFT code, on a shifted 2×2×2 mesh, with the ions' part from the harmonic modes at Γ. One soft mode can dominate that part in a cell.", "known_error": "These weren't themselves checked against measurements. In 356 oxide cells both constants were a median 2% above those of a method in VASP, whose static constant erred by about 25% against measured oxides. That one was 1.6 to 1.8 times too high for five of nine films with much La or Zr, and only 0.4 to 0.6 of the four highest measured constants, those of Nb₂O₅, SrTa₂O₆, LaLuO₃ and a bismuth borate.", "electronic_dielectric_constant": 2.82, "static_dielectric_constant": 9.09, "mean_born_charges_e": {"Al": 2.77, "La": 3.95, "O": -1.86, "Si": 3.28}}, "run_times": ["r²SCAN+rVV10 relaxation, perturbation theory with a field and Allen–Feldman sums in our DFT code (98 atoms): 417 s on 16 vCPUs (AMD EPYC)."]}